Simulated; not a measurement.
{"material": "amorphous As₄₉Ge₁₉S₃₂", "nominal_atomic_percent": {"As": 49.0, "Ge": 19.0, "S": 32.0}, "how_its_cells_were_made": "A learned potential (a NEP) cooled 6 melts of about 100 atoms (starting temperature 1200 K) at 0.7 K/ps, under 0.3 GPa, and another, PET-MAD, annealed them. VASP, in r²SCAN+rVV10 without spin, then relaxed each glass's atoms and volume at 0 K. The melts were cooled under a load, which was chosen to bring six trial glasses near their measured densities. So fast a quench leaves more disorder than a real glass has, and the composition may really crystallise or unmix.", "cell": "Number 4 of 6. One cell's values scatter about the glass's.", "atoms_in_the_cell": {"As": 50, "Ge": 19, "S": 33}, "structure": {"method": "A learned potential's quench, last relaxed in r²SCAN+rVV10 by our DFT code.", "cubic_cell_side_angstrom": 13.7, "positions_angstrom": {"As": [[2.76, 3.54, 7.33], [11.21, 10.09, 8.84], [5.35, 4.25, 9.7], [2.63, 0.17, 9.37], [0.26, 7.92, 4.75], [10.1, 1.57, 2.08], [8.33, 4.27, 7.2], [4.79, 6.87, 6.65], [12.02, 13.53, 9.66], [3.93, 12.34, 5.42], [1.95, 12.34, 1.67], [10.83, 11.61, 10.81], [2.56, 9.31, 6.52], [7.12, 4.21, 11.49], [11.77, 6.56, 4.69], [3.73, 1.27, 7.49], [10.12, 12.77, 6.76], [5.63, 6.69, 4.36], [8.95, 12.21, 0.07], [10.09, 0.86, 8.5], [8.35, 8.99, 2.62], [4.15, 0.76, 11.26], [4.74, 9.19, 7.68], [7.32, 2.17, 6.7], [12.17, 13.53, 13.2], [12.34, 12.01, 7.69], [0.11, 11.5, 0.33], [12.68, 13.66, 4.33], [10.5, 8.59, 5.64], [10.25, 10.12, 3.71], [0.98, 5.13, 2.4], [2.56, 1.67, 4.03], [13.64, 1.01, 6.47], [13.61, 1.52, 0.53], [3.6, 11.66, 8.86], [4.9, 2.28, 0.27], [1.06, 3.01, 5.52], [8.97, 10.94, 8.1], [7.53, 0.47, 13.61], [11.96, 3.09, 1.35], [10.83, 12.99, 1.51], [6.9, 8.95, 4.64], [3.51, 10.13, 4.39], [0.49, 8.67, 2.42], [0.43, 4.7, 12.29], [2.05, 11.71, 6.95], [1.92, 6.02, 4.55], [5.53, 11.54, 7.16], [1.21, 3.03, 9.15], [9.15, 2.29, 13.64]], "Ge": [[0.91, 7.84, 10.43], [11.75, 8.82, 2.2], [10.05, 7.7, 12.8], [6.95, 6.68, 11.48], [0.76, 0.55, 2.67], [4.12, 8.53, 11.59], [1.58, 10.89, 12.25], [2.75, 3.4, 2.3], [6.5, 5.69, 8.04], [9.5, 4.67, 4.99], [13.29, 4.8, 8.79], [6.62, 2.94, 3.36], [5.89, 11.59, 12.58], [6.81, 0.67, 2.26], [1.34, 10.77, 3.39], [10.49, 5.23, 11.34], [5.75, 2.08, 8.64], [7.51, 11.15, 1.8], [11.48, 2.18, 6.92]], "S": [[7.91, 8.17, 12.89], [9.04, 3.93, 10.31], [11.64, 4.43, 7.42], [4.61, 0.56, 1.68], [13.22, 11.5, 4.59], [5.53, 10.59, 0.94], [13.1, 3.71, 3.27], [11.28, 9.31, 13.7], [10.66, 7.33, 10.65], [3.56, 7.07, 3.33], [0.38, 10.03, 10.49], [10.62, 1.47, 12.19], [7.27, 12.62, 3.54], [2.77, 9.26, 13.19], [6.18, 0.51, 10.22], [8.66, 11.82, 10.17], [10.35, 5.58, 13.51], [3.64, 12.5, 12.32], [8.4, 7.69, 5.81], [12.38, 4.03, 10.83], [10.36, 2.43, 5.03], [7.2, 7.4, 9.37], [5.67, 9.93, 10.95], [2.11, 4.36, 10.79], [5.55, 2.85, 5.3], [2.71, 2.72, 0.12], [11.21, 6.68, 2.54], [5.02, 4.02, 2.03], [4.94, 6.68, 12.52], [8.22, 4.42, 3.05], [3.01, 7.69, 9.81], [0.31, 6.93, 12.4], [13.54, 7.02, 8.61]]}}, "density": {"method": "The volume that VASP's r²SCAN+rVV10 gave after the learned potential's quench.", "known_error": "It was about 4% under the measured density in 32 chalcogenide glasses and films.", "g_per_cm3": 3.99}, "thermal_conductivity": {"method": "Calculated by the harmonic theory of Allen and Feldman, in r²SCAN+rVV10 without spin, by our plane-wave PAW DFT code. That relaxed the cell's atoms again at its volume, to 0.003 eV/Å, and found its force constants by perturbation theory, at 300 eV and Γ. They were interpolated to 4×4×4 wavevectors, with the long-ranged forces of the Born charges. A mode's diffusivity sums its couplings to the others by the heat flux, and we gave that sum's delta function a Gaussian's standard deviation of 0.54 meV, which is four spacings of the lower half of the modes. The modes have Bose–Einstein statistics, and the structure is frozen at every temperature. Anharmonicity, the long free paths of sound waves, any electrons' heat and a film's interfaces are left out.", "known_error": "It usually reads low, and it failed its check on changes. For about 35 chalcogenide glasses and films at room temperature, it gave a median of about 0.75 of the measured value, and 0.6 to 1.15 for eight in ten. Most bulk selenides read about 0.7, as did Ge₂Sb₂Te₅, the best-measured film, while one laboratory's films and two Te-rich glasses mostly read high. It followed the changes among bulk Ge–Ga–Se glasses, but among like tellurides it did worse than assuming none. Other temperatures are unchecked, and many such glasses soften or crystallise below 600 K.", "at_300_k_w_per_m_k": 0.189, "along_x_y_and_z_at_300_k_w_per_m_k": [0.222, 0.181, 0.164], "by_temperature_w_per_m_k": {"100 K": 0.163, "150 K": 0.177, "200 K": 0.184, "250 K": 0.187, "300 K": 0.189, "400 K": 0.191, "500 K": 0.192, "600 K": 0.193}}, "dielectric_response": {"method": "Perturbation theory in r²SCAN+rVV10 by our DFT code, on one shifted k-point, with the ions' part from the harmonic modes at Γ. One soft mode can dominate that part in a cell.", "known_error": "These weren't checked against measurements, and defect levels in a quenched cell's gap can inflate them. In 99 chalcogenide cells the electronic constant was a median 6% above that of a method in VASP, and the static one 9%. In this cell, the program warned that the k-points may be too few for this response.", "electronic_dielectric_constant": 10.6, "static_dielectric_constant": 14.5, "mean_born_charges_e": {"As": 0.23, "Ge": 2.35, "S": -1.7}}, "run_times": ["r²SCAN+rVV10 relaxation, perturbation theory with a field and Allen–Feldman sums in our DFT code (102 atoms): 790 s on 16 vCPUs (AMD EPYC)."]}